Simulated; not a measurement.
{"formula": "Yb2W2C3", "space_group": "C2/m", "property": "magnetic ground state among collinear orders", "method": {"name": "r²SCAN", "program": "dft", "known_error": "On compounds of Ce, Yb and the actinides in our tests, it told rightly whether a magnet has a net moment or is an antiferromagnet in 29 of 41, and gave moments to 30 of 43 that have no magnetic order. Its competing phases and elements may have used any of our builds. Put on one zero, their energies agreed within 0.13 meV per atom in nine of ten, but about one magnetic run in fifty ended in another state."}, "notes": ["The moments are spins alone, and a site's is that within a sphere whose radius is about 0.4 of its atom's shortest bond.", "The values with spin–orbit coupling rest on a further run, with no atom moved and the spins started along c. All the others leave it out.", "r²SCAN binds trivalent Yb too weakly, by about 0.6 eV for each Yb atom beyond its usual error, and divalent YbCl₂ by 0.4, in our tests against measurement. It also puts Yb's filled 4f levels too high, which narrows the gap of a compound of divalent Yb or closes it."], "caution": "Some of these results are doubtful; see the notes after them.", "structure": {"cell": {"a": 11.174, "b": 3.397, "c": 5.654, "beta": 107.08}, "sites": [["Yb", "4i", 0.3884, 0, 0.6759], ["W", "4i", 0.1509, 0, 0.8736], ["C", "2a", 0, 0, 0], ["C", "4i", 0.2765, 0, 0.2397]], "relaxed_in": "r²SCAN", "starting_structure": "a guess, made by putting other elements into another crystal's structure, and relaxing or resizing it with learned potentials"}, "values": {"magnetic_order": "ferromagnetic", "kind_of_order_is_decided_in_this_method": false, "net_moment_μB_per_formula_unit": 0.72, "magnetisation_T": 0.082, "site_moments_μB": {"Yb": 0.37}, "spin_polarisation_at_fermi_level_percent": -75, "with_spin_orbit": {"sizes_of_spin_moments_μB": {"Yb": 0.23}, "net_spin_moment_μB_per_formula_unit": 0.43}, "without_it_on_the_same_k_points": {"sizes_of_spin_moments_μB": {"Yb": 0.37}, "net_spin_moment_μB_per_formula_unit": 0.71}, "list_of_orders": [{"order": "parallel spins", "energy_meV_per_magnetic_atom": 0}, {"order": "spins opposed in none of the Yb–Yb pairs at 3.40 Å, none at 3.58 Å, all at 3.62 Å and none at 3.78 Å", "energy_meV_per_magnetic_atom": 0.9}, {"order": "spins opposed in all of the Yb–Yb pairs at 3.40 Å, half at 3.58 Å, none at 3.62 Å and all at 3.78 Å", "energy_meV_per_magnetic_atom": 1.0}, {"order": "spins opposed in none of the Yb–Yb pairs at 3.40 Å, all at 3.58 Å, none at 3.62 Å and none at 3.78 Å", "energy_meV_per_magnetic_atom": 1.1}]}, "ground_state": {"method": "r²SCAN", "program": "dft", "energy_above_hull_meV_per_atom": 0}, "notes_on_the_results": {"notes": ["By their coarse meshes of k-points, the list's energies can be several meV off.", "The polarisation is averaged over about 0.1 eV, and is negative since it favours the minority spin.", "The magnetic order is undecided, since the lowest states are too close to rank with confidence. One of them has opposed spins and no net moment, and the values are for another. DFT often gives a metal weak moments that the real one lacks, so this one's may not be real.", "This is the lowest state found from 13 collinear starts. The list's distances and energies, per Yb, are from rougher runs with fewer k-points, on the structure relaxed from parallel spins. With the full k-points, and relaxed only where that promised a gain, the best other state lies 1.6 meV per Yb higher. The list leaves out further states, from +1.8 up.", "Spin–orbit coupling takes the ground state's density of states at the Fermi level from 1.03 to 1.62 per eV per atom. So large a change may come from a sharp peak, and is then unreliable."]}}